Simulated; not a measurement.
{"formula": "La2IrPtIn4", "space_group": "Amm2", "property": "electric field gradients and quadrupole couplings", "method": {"name": "r²SCAN", "program": "dft", "known_error": "These runs use's own PAW data, which differ from the ground state's."}, "notes": ["The gradients are for atoms at rest. Vzz is the tensor's principal value of largest size. A coupling is the size of eQVzz/h, for the isotope's tabulated quadrupole moment Q (Stone, IAEA, INDC(NDS)-0833, 2021). A site's number counts its element's sites in the structure's order.", "Spin–orbit coupling is left out, which can move the gradients at and beside Ir, Pt and In. In our tests it moved some heavy elements' by next to nothing, and Bi's in Bi₂Se₃ by over half.", "We haven't compared a gradient at Pt with measurement, so the known error doesn't cover it."], "caution": "Some of these results are doubtful; see the notes after them.", "values": {"sites": {"La1": {"Vzz_1e21_V_per_m2": 12.4, "asymmetry": 0.55, "isotope": "139La", "quadrupole_coupling_size_MHz": 61.7, "highest_NQR_line_MHz": 12.8}, "La2": {"Vzz_1e21_V_per_m2": 13.6, "asymmetry": 0.45, "isotope": "139La", "quadrupole_coupling_size_MHz": 67.6, "highest_NQR_line_MHz": 14.2}, "Ir": {"Vzz_1e21_V_per_m2": 20.8, "asymmetry": 0.64, "Vzz_axis": "along c (towards a neighbouring La)", "isotope": "191Ir", "quadrupole_coupling_size_MHz": 410, "highest_NQR_line_MHz": 219}, "Pt": {"Vzz_1e21_V_per_m2": 11.3, "asymmetry": 0.98}, "In1": {"Vzz_1e21_V_per_m2": 10.1, "asymmetry": 0.09, "isotope": "115In", "quadrupole_coupling_size_MHz": 188, "highest_NQR_line_MHz": 31.3}, "In2": {"Vzz_1e21_V_per_m2": 6.82, "asymmetry": 0.46, "isotope": "115In", "quadrupole_coupling_size_MHz": 127, "highest_NQR_line_MHz": 20.8}}}, "structure": {"cell": {"a": 7.877, "b": 4.534, "c": 10.57}, "sites": [["La", "2a", 0, 0, 0], ["La", "2b", 0.5, 0, 0.1378], ["Ir", "2a", 0, 0, 0.2776], ["Pt", "2b", 0.5, 0, 0.8526], ["In", "4c", 0.1965, 0, 0.7138], ["In", "4c", 0.3, 0, 0.4222]], "relaxed_in": "r²SCAN", "starting_structure": "a calculated one from the Open Quantum Materials Database"}, "ground_state": {"method": "r²SCAN", "program": "dft", "energy_above_hull_meV_per_atom": 10, "magnetic_order": "none"}, "notes_on_the_results": {"notes": ["By Löwdin's projections in the DFT code, Ir's d orbitals hold 8.17 electrons, and dxy + dx²−y² − (dxz + dyz)/2 − dz² is −0.01, with z along the axis of Vzz. These counts move charge from anions to cations, so they compare only between sites with like neighbours, and to about 0.03 electron. A positive imbalance makes Vzz more positive, but uneven p orbitals, which aren't counted, often outweigh it.", "The gradient at Pt is what is left of large parts that cancel.", "The gradient at Ir is less sure than the known error says.", "At La1, La2, Pt, In1 and In2, a coarser mesh of k-points may change the gradient by up to a quarter, or by 0.04 × 10²¹ V/m² where it is small.", "Where the asymmetry is near 1, Vzz's sign and axis say little."]}, "run_times": {"this_property": ["r²SCAN single point with electric field gradients (8 atoms, 2,240 k-points): 6.4 min on 4 vCPUs (Intel Xeon).", "r²SCAN single point with electric field gradients on a coarser k-mesh as a check (8 atoms, 1,024 k-points): 2.6 min on 4 vCPUs (Intel Xeon).", "r²SCAN single point (8 atoms, 540 k-points): 45 s on 4 vCPUs (AMD EPYC).", "Together these used 39 vCPU-minutes."]}}